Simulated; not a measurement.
{"formula": "RhSi3P2", "space_group": "P1", "property": "infrared spectrum", "method": {"name": "r²SCAN, from the harmonic vibrations at Γ and the Born charges", "program": "dft", "known_error": "In our tests of r²SCAN on 200 measured infrared and Raman lines of 41 crystals, half of the frequencies were within 1.6% and nine in ten within 7%, soft ones worst, but no intensity was compared with a measurement."}, "notes": ["By symmetry, the optical modes are 33A, seen in both Raman and infrared spectra.", "Only a few kinds of bond are examined in naming a mode's motion, so it may also stretch others.", "The lines are at their harmonic, transverse frequencies. Stability away from Γ wasn't calculated. Intensities are areas, averaged over directions and for a mole of the formula as it's written. A relative one has the largest as 100. Only the main shares of the kinetic energy are given."], "structure": {"cell": {"a": 5.125, "b": 5.528, "c": 7.534, "alpha": 95.21, "beta": 93.19, "gamma": 109.65}, "sites": [["Rh", "1a", 0, 0, 0], ["Rh", "1a", 0.1243, 0.2476, 0.3936], ["Si", "1a", 0.1931, 0.7245, 0.8249], ["Si", "1a", 0.3357, 0.997, 0.2256], ["Si", "1a", 0.4802, 0.2779, 0.6365], ["Si", "1a", 0.6973, 0.6106, 0.083], ["Si", "1a", 0.778, 0.2464, 0.1697], ["Si", "1a", 0.8144, 0.8725, 0.4949], ["P", "1a", 0.3173, 0.3875, 0.8951], ["P", "1a", 0.4303, 0.6513, 0.3089], ["P", "1a", 0.6288, 0.9687, 0.7512], ["P", "1a", 0.9189, 0.523, 0.5692]], "relaxed_in": "r²SCAN", "starting_structure": "a calculated one from the Alexandria database"}, "values": {"infrared_active_lines": 33, "strongest_line_cm-1": 476, "its_intensity_km_per_mol": 212, "total_intensity_km_per_mol": 1784, "highest_polar_longitudinal_frequency_cm-1": 533, "lines": [{"frequency_cm-1": 146, "symmetry": "A", "relative_intensity": 0, "raman_active": true, "kinetic_energy": "Rh 71%, Si 18%"}, {"frequency_cm-1": 163, "symmetry": "A", "relative_intensity": 0, "raman_active": true, "kinetic_energy": "Si 48%, P 28%, Rh 24%"}, {"frequency_cm-1": 170, "symmetry": "A", "relative_intensity": 0, "raman_active": true, "kinetic_energy": "Rh 60%, Si 28%"}, {"frequency_cm-1": 182, "symmetry": "A", "relative_intensity": 16, "raman_active": true, "kinetic_energy": "Si 38%, P 36%, Rh 26%"}, {"frequency_cm-1": 192, "symmetry": "A", "relative_intensity": 5, "raman_active": true, "kinetic_energy": "Rh 76%, Si 17%"}, {"frequency_cm-1": 206, "symmetry": "A", "relative_intensity": 35, "raman_active": true, "kinetic_energy": "Rh 37%, Si 35%, P 28%"}, {"frequency_cm-1": 214, "symmetry": "A", "relative_intensity": 14, "raman_active": true, "kinetic_energy": "Si 43%, P 34%, Rh 23%"}, {"frequency_cm-1": 223, "symmetry": "A", "relative_intensity": 20, "raman_active": true, "kinetic_energy": "Si 52%, P 31%, Rh 17%"}, {"frequency_cm-1": 226, "symmetry": "A", "relative_intensity": 5, "raman_active": true, "kinetic_energy": "Si 50%, P 43%"}, {"frequency_cm-1": 235, "symmetry": "A", "relative_intensity": 6, "raman_active": true, "kinetic_energy": "Si 59%, P 31%"}, {"frequency_cm-1": 238, "symmetry": "A", "relative_intensity": 7, "raman_active": true, "kinetic_energy": "P 55%, Si 39%"}, {"frequency_cm-1": 258, "symmetry": "A", "relative_intensity": 44, "raman_active": true, "kinetic_energy": "Si 39%, P 32%, Rh 29%"}, {"frequency_cm-1": 260, "symmetry": "A", "relative_intensity": 4, "raman_active": true, "kinetic_energy": "Si 68%, P 25%"}, {"frequency_cm-1": 272, "symmetry": "A", "relative_intensity": 34, "raman_active": true, "kinetic_energy": "Si 57%, P 31%"}, {"frequency_cm-1": 281, "symmetry": "A", "relative_intensity": 15, "raman_active": true, "kinetic_energy": "Si 51%, P 40%"}, {"frequency_cm-1": 291, "symmetry": "A", "relative_intensity": 61, "raman_active": true, "kinetic_energy": "Si 67%, P 18%"}, {"frequency_cm-1": 304, "symmetry": "A", "relative_intensity": 32, "raman_active": true, "kinetic_energy": "P 52%, Si 38%"}, {"frequency_cm-1": 307, "symmetry": "A", "relative_intensity": 2, "raman_active": true, "kinetic_energy": "Si 52%, P 32%, Rh 16%"}, {"frequency_cm-1": 321, "symmetry": "A", "relative_intensity": 63, "raman_active": true, "kinetic_energy": "Si 67%, P 20%"}, {"frequency_cm-1": 382, "symmetry": "A", "relative_intensity": 4, "raman_active": true, "kinetic_energy": "Si 61%, P 37%", "motion": "stretches Si–P"}, {"frequency_cm-1": 387, "symmetry": "A", "relative_intensity": 11, "raman_active": true, "kinetic_energy": "Si 51%, P 47%", "motion": "stretches Si–P"}, {"frequency_cm-1": 416, "symmetry": "A", "relative_intensity": 22, "raman_active": true, "kinetic_energy": "P 50%, Si 50%", "motion": "stretches Si–P"}, {"frequency_cm-1": 433, "symmetry": "A", "relative_intensity": 28, "raman_active": true, "kinetic_energy": "Si 51%, P 48%", "motion": "stretches Si–P"}, {"frequency_cm-1": 444, "symmetry": "A", "relative_intensity": 20, "raman_active": true, "kinetic_energy": "P 50%, Si 50%", "motion": "stretches Si–P"}, {"frequency_cm-1": 454, "symmetry": "A", "relative_intensity": 45, "raman_active": true, "kinetic_energy": "Si 55%, P 44%", "motion": "stretches Si–P"}, {"frequency_cm-1": 458, "symmetry": "A", "relative_intensity": 13, "raman_active": true, "kinetic_energy": "Si 53%, P 46%", "motion": "stretches Si–P"}, {"frequency_cm-1": 462, "symmetry": "A", "relative_intensity": 40, "raman_active": true, "kinetic_energy": "Si 57%, P 43%", "motion": "stretches Si–P"}, {"frequency_cm-1": 469, "symmetry": "A", "relative_intensity": 37, "raman_active": true, "kinetic_energy": "Si 58%, P 42%", "motion": "stretches Si–P"}, {"frequency_cm-1": 476, "symmetry": "A", "relative_intensity": 100, "raman_active": true, "kinetic_energy": "Si 55%, P 45%", "motion": "stretches Si–P"}, {"frequency_cm-1": 483, "symmetry": "A", "relative_intensity": 48, "raman_active": true, "kinetic_energy": "Si 51%, P 49%", "motion": "stretches Si–P"}, {"frequency_cm-1": 494, "symmetry": "A", "relative_intensity": 46, "raman_active": true, "kinetic_energy": "Si 62%, P 37%", "motion": "stretches Si–P"}, {"frequency_cm-1": 507, "symmetry": "A", "relative_intensity": 12, "raman_active": true, "kinetic_energy": "Si 95%", "motion": "stretches Si–Si"}, {"frequency_cm-1": 529, "symmetry": "A", "relative_intensity": 50, "raman_active": true, "kinetic_energy": "Si 84%, P 15%", "motion": "stretches Si–Si and Si–P"}]}, "ground_state": {"method": "r²SCAN", "program": "dft", "energy_above_hull_meV_per_atom": 75, "magnetic_order": "none"}, "notes_on_the_results": {"notes": ["The Born charges, as means over directions and each element's atoms, are −3.66 for Rh, 1.86 for Si and −0.96 for P. A line's dipole needn't follow from the mean Born charges, since their principal values run from −4.51 to −2.47 for Rh, from 0.64 to 2.78 for Si and from −1.49 to −0.21 for P.", "The remaining notes are on the crystal's structure and ground state.", "At its size, the gap in r²SCAN is typically 20 to 40% too narrow, by our tests, and can be under half the real one."]}, "run_times": {"this_property": ["r²SCAN DFPT Γ-point phonons, permittivity and Born charges with their ground state (12 atoms, 120 k-points, 432-point k-mesh for the density and further k-points of its own for the field's response): 4.7 min on 16 vCPUs (Intel Xeon)."]}}